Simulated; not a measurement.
{"formula": "Ca3B2N4", "space_group": "Pnnm", "property": "lattice thermal conductivity", "of": {"temperature_K": 300}, "method": {"name": "the phonons' Boltzmann equation with three-phonon, four-phonon and isotope scattering, and wave-like tunnelling between branches, on forces from r²SCAN", "program": "The DFT code, phono3py 4.13 and FourPhonon 1.3, with our own scripts for the force constants", "known_error": "In our test of r²SCAN near 300 K on 7 crystals with such strongly damped phonons, it was typically a factor of 1.4 from the measured value, and mostly too low."}, "notes": ["The crystal is taken as perfectly ordered, and any mixing of its elements on one kind of site, as in a solid solution, would usually lower the conductivity, and greatly if their masses differ widely.", "The conductivity is a mean over directions, for the perfect lattice as it is at 0 K, whether or not that survives to this temperature.", "The force constants were fitted to the forces in 36 randomly displaced supercells, with Born charges found by perturbation theory with r²SCAN.", "The strongest bonds set the cubic forces' share, which says little of a loosely held atom.", "The carriers' medians are weighted by the heat that each mode carries, and that of the free path needn't be the product of the other two. These medians follow whichever modes still carry the heat, so more scattering can raise them.", "Branches are counted from the lowest at each wavevector.", "The phonons' mesh has 125 wavevectors, and a listed mode's share of the heat is that of all its equivalent wavevectors together. The modes nearest Γ also stand for the longer waves that the mesh misses, so their shares, and those of the lowest frequencies, depend on the mesh.", "Tunnelling between branches is in the conductivity, and is left out of the shares of the heat and of the medians.", "An element's sites are numbered in the order in which the structure lists them.", "Wavevectors q are in the reciprocal axes of the conventional cell.", "The remaining notes are on the crystal's structure and ground state.", "The gap in r²SCAN is typically 20 to 30% too narrow, by our tests."], "caution": "Some of these results are doubtful; see the notes after them.", "structure": {"cell": {"a": 7.354, "b": 10.429, "c": 10.191}, "sites": [["Ca", "2a", 0, 0, 0], ["Ca", "2b", 0, 0, 0.5], ["Ca", "2c", 0, 0.5, 0], ["Ca", "4g", 0.2471, 0.2416, 0], ["Ca", "8h", 0.0096, 0.7394, 0.2536], ["B", "4g", 0.259, 0.7399, 0], ["B", "8h", 0.238, 0.0043, 0.2553], ["N", "4g", 0.0773, 0.7457, 0], ["N", "4g", 0.4392, 0.728, 0], ["N", "8h", 0.2067, 0.1031, 0.1762], ["N", "8h", 0.2337, 0.4082, 0.1602]], "relaxed_in": "r²SCAN", "starting_structure": "a calculated one from the Alexandria database"}, "values": {"conductivity_W_per_m_K": 1.6, "conductivity_by_axis_W_per_m_K": {"a": 1.5, "b": 1.6, "c": 1.7}, "isotopically_pure_conductivity_W_per_m_K": 1.6, "conductivity_in_100_nm_grains_W_per_m_K": 1.4, "conductivity_by_axis_within_one_100_nm_grain_W_per_m_K": {"a": 1.4, "b": 1.4, "c": 1.5}, "frequency_below_which_heat_is_carried_in_100_nm_grains_cm-1": {"50%": 72, "90%": 308}, "percent_of_heat_by_the_lowest_three_branches_in_100_nm_grains": 61, "lattice_thermal_diffusivity_mm2_per_s": 0.77, "isochoric_heat_capacity_MJ_per_m3_K": 2.06, "heat_carriers": {"median_free_path_nm": 10, "median_speed_km_per_s": 3.6, "median_lifetime_ps": 2.8, "percent_of_heat_capacity_that_carries_half_the_heat": 0.52}, "frequency_below_which_heat_is_carried_cm-1": {"50%": 64, "90%": 291}, "percent_of_heat_by_frequency_cm-1": {"0 to 50": 35, "50 to 100": 37, "100 to 150": 10, "150 to 200": 4, "200 to 250": 2, "250 to 300": 3, "300 to 350": 3, "350 to 400": 3, "over 400": 3}, "percent_of_heat_by_branch": {"1": 22, "2": 28, "3": 17, "4": 2, "5": 1, "6": 1, "7 to 162": 29}, "modes_that_carry_the_most_heat": [{"branch": 2, "at": "q = (0, 1/5, 0)", "equivalent_wavevectors": 2, "frequency_cm-1": 33, "speed_km_per_s": 5.0, "lifetime_ps": 13, "percent_of_heat": 4.3}, {"branch": 3, "at": "q = (0, 0, 1/5)", "equivalent_wavevectors": 2, "frequency_cm-1": 48, "speed_km_per_s": 7.1, "lifetime_ps": 5.3, "percent_of_heat": 3.7}, {"branch": 2, "at": "q = (0, 0, 1/5)", "equivalent_wavevectors": 2, "frequency_cm-1": 33, "speed_km_per_s": 4.8, "lifetime_ps": 11, "percent_of_heat": 3.6}, {"branch": 3, "at": "q = (0, 1/5, 0)", "equivalent_wavevectors": 2, "frequency_cm-1": 49, "speed_km_per_s": 7.3, "lifetime_ps": 4.9, "percent_of_heat": 3.5}, {"branch": 2, "at": "q = (1/5, 1/5, 1/5)", "equivalent_wavevectors": 8, "frequency_cm-1": 64, "speed_km_per_s": 4.1, "lifetime_ps": 3.5, "percent_of_heat": 3.2}, {"branch": 3, "at": "q = (1/5, 0, 0)", "equivalent_wavevectors": 2, "frequency_cm-1": 76, "speed_km_per_s": 6.7, "lifetime_ps": 3.1, "percent_of_heat": 2.9}, {"branch": 1, "at": "q = (1/5, 1/5, 0)", "equivalent_wavevectors": 4, "frequency_cm-1": 49, "speed_km_per_s": 4.2, "lifetime_ps": 5.2, "percent_of_heat": 2.9}, {"branch": 1, "at": "q = (0, 0, 1/5)", "equivalent_wavevectors": 2, "frequency_cm-1": 26, "speed_km_per_s": 3.9, "lifetime_ps": 13, "percent_of_heat": 2.8}], "heat_capacity_weighted_anharmonic_linewidth_percent_of_frequency": 4.4, "cubic_forces_at_classical_thermal_displacements_percent_of_harmonic": 16, "four_phonon_percent_of_heat_carrying_phonons_scattering": 11, "tunnelling_percent_of_conductivity": 39}, "ground_state": {"method": "r²SCAN", "program": "dft", "energy_above_hull_meV_per_atom": 0, "magnetic_order": "none"}, "notes_on_the_results": {"notes": ["The conductivity would be 9% higher without four-phonon scattering, and unchanged in the relaxation-time approximation.", "Our own correction for the longest sound waves, which phono3py's mesh samples poorly, gives 11% of the conductivity.", "The grains' walls are taken to scatter every phonon. The conductivity in grains includes 0.62 W/(m K) of tunnelling, which was calculated again with the walls' scattering added to the modes' widths. The values by axis within one grain include tunnelling.", "Tunnelling isn't calculated again for the mean values without four-phonon scattering and with one isotope of each element, but is held at 0.62 W/(m K).", "By the fitted force constants, the lowest optical mode at Γ is 84 cm⁻¹, moving the atoms mostly along a, with 73% of its kinetic energy on Ca (31% on Ca2 and 25% on Ca3) and 22% on N (14% on N4); and the lowest mode of the waves that double the cell, at q = (0, 1/2, 0), is 54 cm⁻¹, moving the atoms mostly along a, with 64% of its kinetic energy on Ca (29% on Ca5 and 13% on Ca4) and 27% on N (10% on N4). A mode can be low because its atoms are heavy, so these shares needn't show which atom is held most loosely.", "At 300 K its phonons are strongly damped. Heat then also shifts their frequencies, which is left out, and can change the value by a third or more.", "A separate calculation of its harmonic spectrum, by frozen waves, found no imaginary mode at its own wavevectors."]}, "run_times": {"this_property": ["Drawing of randomly displaced supercells: 4 s on 4 vCPUs (AMD EPYC).", "r²SCAN single point, 40 runs: from 14 s (162 atoms, 1 k-point) to 2.0 min (270 atoms, 2 k-points) on 16 vCPUs (Intel Xeon), summing to 29 min.", "r²SCAN DFPT permittivity and Born charges with their ground state (54 atoms, 24 k-points, further k-points of its own for the field's response): 72 s on 16 vCPUs (Intel Xeon).", "phono3py and FourPhonon, phonon Boltzmann transport with three-phonon scattering and randomly sampled four-phonon processes, after a fit of force constants to given forces (54 atoms, 125 three-phonon q-points): 12 min on 16 vCPUs (Intel Xeon).", "Together these used 12 vCPU-hours."]}}